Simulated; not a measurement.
{"formula": "In2Te3", "space_group": "Imm2", "property": "the electronic and static permittivities, Born charges and optical vibrations at Γ", "method": {"name": "the dielectric response, starting from the crystal as relaxed in r²SCAN+rVV10", "program": "our DFT code", "run_in": "r²SCAN+rVV10", "as_run": ["Our DFT code calculated the response to a field by perturbation theory in r²SCAN, and the vibrations at Γ from displacements in r²SCAN+rVV10, for the relaxed crystal."], "by_quantity": ["birefringence: r²SCAN, of the electrons alone, at long wavelengths; in size", "electronic permittivity: r²SCAN", "refractive index: r²SCAN, of the electrons alone, at long wavelengths"], "in_general": "Perturbation theory gives the electronic permittivity and, except in most magnets, the Born charges. Where it can't take the ground state's functional, another stands in. Harmonic vibrations give the ions' part. Against measurements, r²SCAN's electronic permittivity was typically 5% off (HSE06's 2%), at worst 31% high or 66% low, and the top frequency 3%. Across 120 crystals, r²SCAN's static permittivity was typically 4% off below 20, and 21% above. Our DFT code gives the electrons' response and force constants. A repeat uses VASP. Our own scripts take slopes where runs give only forces or Berry phases, impose symmetry and sum rules, find the modes, and apply Gonze and Lee's formulas.", "caveats": ["In our tests r²SCAN's ε∞ was 7% above measurement in GaAs, but 29% in Cu₂O, whose band edge has d states.", "The real crystal is zinc blende with a third of its In sites empty, at random or in a large superstructure. This is a small ordered model of it, in Imm2."]}, "notes": ["Our DFT code calculated the response to a field by perturbation theory in r²SCAN, and the vibrations at Γ from displacements in r²SCAN+rVV10, for the relaxed crystal."], "caution": "Some of these results are doubtful; see the notes after them.", "values": {"electronic_permittivity": "9.21 (in r²SCAN)", "static_permittivity": 12.8, "refractive_index": "3.034 (in r²SCAN)", "birefringence": "0.011 (in r²SCAN)", "lowest_optical_vibration_at_Γ_in_cm⁻¹": 27, "highest_vibration_at_Γ_without_the_longitudinal_shift_in_cm⁻¹": 186, "highest_vibration_at_Γ_with_the_longitudinal_shift_in_cm⁻¹": 197}, "structure": {"cell": {"a": 4.377, "b": 13.18, "c": 6.246}, "sites": [["In", "4d", 0, 0.16, 0], ["Te", "2a", 0, 0, 0.2784], ["Te", "4d", 0, 0.3502, 0.2086]], "relaxed_in": "r²SCAN+rVV10", "starting_structure": "a calculated one from the Materials Project"}, "notes_on_the_results": {"notes": ["Electronic permittivity ε∞, with the ions held: 9.18 along a, 9.20 along b and 9.25 along c, with a mean of 9.21. Well below the gap and above the vibrations, the mean gives a refractive index of 3.034, and the birefringence is 0.011. In r²SCAN, whose gaps are usually too narrow, the least direct gap is only 0.61 eV, so the index and the figures that follow from it may be too large. In our tests r²SCAN's ε∞ was 7% above measurement in GaAs, but 29% in Cu₂O, whose band edge has d states.", "Born charges in e, as means over directions: In +2.78, Te1 −1.67 (principal values −2.60, −1.76 and −0.64), Te2 −1.95 (principal values −2.55, −2.52 and −0.79). For a shift and a field along c they are +2.66, −1.76 and −1.78.", "Static permittivity, with the ions free and the cell held: 15.2 along a, 11.5 along b and 11.7 along c, with a mean of 12.8. Of the 3.59 that the ions add to the mean, 1.15 comes from the vibration at 138 cm⁻¹ (kinetic energy 51% In and 49% Te), 0.86 from that at 27 cm⁻¹ (88% Te and 12% In) and 0.59 from that at 162 cm⁻¹ (52% Te and 48% In). The polar vibrations' mean frequency, weighted by what each adds and taken over inverse squares, is 51 cm⁻¹.", "Optical vibrations at Γ, without the longitudinal shift, in cm⁻¹: 27*, 46, 64*, 73*, 100*, 131*, 138*, 141, 161*, 162*, 183*, 186*. Those marked * are infrared-active. The lowest one's kinetic energy is 88% Te and 12% In, and the highest one's 61% In and 39% Te. With the field that a long polar wave brings, the highest frequency in any direction is 197 cm⁻¹."], "on_the_method": {"caveats": ["In r²SCAN, whose gaps are usually too narrow, the least direct gap is only 0.61 eV, so the index and the figures that follow from it may be too large."]}}, "run_times": {"this_calculation": ["Our DFT code, r²SCAN+rVV10 finite-difference Γ-point phonons with their ground state (5 atoms, 192 k-points): 92 s on 16 vCPUs (AMD EPYC).", "Our DFT code, r²SCAN DFPT permittivity and Born charges with their ground state (5 atoms, 192 k-points, 2,688-point k-mesh for the field's response in a reduced basis, 5,376-point k-mesh for the sum of the electric susceptibility): 13 min on 16 vCPUs (AMD EPYC).", "Together these used 3.9 vCPU-hours."]}}